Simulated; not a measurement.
{"formula": "HfZr3Sb2As2", "space_group": "P3m1", "property": "relaxed structure and formation energy", "method": {"name": "r²SCAN", "program": "dft", "known_error": "On compounds other than oxides and halides in our tests, it missed measured formation enthalpies by 0.06 eV per atom and volumes by 1.6% on average. Its competing phases and elements may have used any of our builds. Put on one zero, their energies agreed within 0.13 meV per atom in nine of ten, but about one magnetic run in fifty ended in another state."}, "notes": ["A learned potential took the relaxation's first steps, and DFT finished it. No distortion of lower symmetry was looked for, except any that an order of spins or orbitals brings, so the crystal may be unstable against one.", "The values with spin–orbit coupling rest on a further run, with no atom moved. All the others leave it out.", "The hull is built from a list of measured and predicted phases of these elements, in the same method. Most of those were relaxed by a learned potential and then loosely by DFT, which in a few left the potential's cell as it was.", "In our tests the cohesive energies of 22 transition metals missed by 0.4 eV per atom on average, and a compound carries its elements' errors in proportion.", "The states at the Fermi level are averaged over about 0.1 eV.", "A label such as Zr1 counts that element's sites, in the structure's order.", "Our list of phases has no other structure of this formula, so none was compared."], "structure": {"cell": {"a": 3.925, "c": 13.318}, "sites": [["Hf", "1a", 0, 0, 0], ["Zr", "1a", 0, 0, 0.2836], ["Zr", "1b", "1/3", "2/3", 0.4994], ["Zr", "1b", "1/3", "2/3", 0.786], ["Sb", "1a", 0, 0, 0.643], ["Sb", "1b", "1/3", "2/3", 0.14], ["As", "1c", "2/3", "1/3", 0.3915], ["As", "1c", "2/3", "1/3", 0.8953]], "relaxed_in": "r²SCAN", "before_relaxation": {"source": "a calculated one from the Open Quantum Materials Database", "space_group": "P3m1", "cell": {"a": 3.929, "c": 13.365}, "sites": [["Hf", "1a", 0, 0, 0], ["Zr", "1a", 0, 0, 0.2844], ["Zr", "1b", "1/3", "2/3", 0.4997], ["Zr", "1b", "1/3", "2/3", 0.7856], ["Sb", "1a", 0, 0, 0.6427], ["Sb", "1b", "1/3", "2/3", 0.1403], ["As", "1c", "2/3", "1/3", 0.3923], ["As", "1c", "2/3", "1/3", 0.8952]]}}, "values": {"formation_energy_eV_per_atom": -1.085, "energy_above_hull_meV_per_atom": 0, "cohesive_energy_eV_per_atom": 5.37, "band_gap_eV": 0.0, "states_at_fermi_level_per_eV_per_atom": 0.27, "unenhanced_sommerfeld_coefficient_mJ_per_K2_per_mol_of_atoms": 0.63, "density_g_per_cm3": 7.9, "volume_Å3_per_atom": 22.21, "magnetic_order": "none", "formation_energy_with_spin_orbit_eV_per_atom": -1.086, "band_gap_with_spin_orbit_eV": 0.0, "states_at_fermi_level_with_spin_orbit_per_eV_per_atom": 0.26, "dimensions_of_bonding": 3, "is_polar": true, "nearest_neighbours_Å": {"Hf–As": 2.66, "Zr–As": 2.68, "Hf–Sb": 2.93, "Zr–Sb": 2.96}, "neighbours": {"Hf": "3 As at 2.66 Å, 3 Sb at 2.93 Å and 3 Zr at 3.64 Å", "Zr1 and Zr2": "3 As at 2.68 Å, 3 Sb at 2.97 Å and 3 Zr at 3.66 Å", "Zr3": "3 As at 2.69 Å, 3 Sb at 2.96 Å and 3 Hf at 3.64 Å", "Sb1": "6 Zr (3 at 2.96 and 3 at 2.97 Å) [trigonal prism]", "Sb2": "3 Hf at 2.93 Å and 3 Zr at 2.97 Å", "As1": "6 Zr at 2.68 Å [AsZr₆ octahedron, angles 86 to 94°]", "As2": "3 Hf at 2.66 Å and 3 Zr at 2.69 Å [AsHf₃Zr₃ octahedron, angles 86 to 95°]"}, "shortest_distances_of_other_pairs_Å": {"Hf–Hf": 3.93, "Sb–Sb": 3.93}, "lowest_mixture_of_other_formulas": [{"formula": "Zr2SbAs", "space_group": "P6_3/mmc", "share_of_atoms": 0.75, "formation_energy_eV_per_atom": -1.138, "structure_is_by_analogy": true}, {"formula": "Hf2SbAs", "space_group": "P6_3/mmc", "share_of_atoms": 0.25, "formation_energy_eV_per_atom": -0.921, "structure_is_by_analogy": true}], "energy_above_that_mixture_meV_per_atom": -2}, "notes_on_the_results": {"notes": ["Through its 3 As, Hf shares edges with 3 Zr, and corners with 6 Hf (Hf–As–Hf 95°) and 3 Zr. Through their 3 As, Zr1 and Zr2 each share edges with 3 Zr, and corners with 9 Zr (Zr–As–Zr 94 to 180°). Through its 3 As, Zr3 shares edges with 3 Hf, and corners with 3 Hf and 6 Zr (Zr–As–Zr 94°). That count leaves out Sb.", "The formation energy is relative to hcp Hf, ω-Zr (lower in r²SCAN than its usual form), rhombohedral Sb and black As (not its usual form).", "No lower state came from starting with parallel spins.", "Its electrons could fill whole bands, but these overlap the next by at least 0.71 eV."]}, "run_times": {"relaxation_and_ground_state": ["The learned potential PET-MAD, first guess at the structure, which DFT may not use (8 atoms): 12 s on 4 vCPUs (AMD EPYC).", "r²SCAN single point, 5 runs (8 atoms): from 10 s (225 k-points, light settings) to 27 s (676 k-points) on 4 vCPUs (AMD EPYC), summing to 89 s.", "r²SCAN relaxation (8 atoms, 225 k-points, 5 steps): 24 s on 4 vCPUs (AMD EPYC).", "r²SCAN single point with band energies (8 atoms, 300 k-points, bands at 178 k-points): 14 s on 16 vCPUs (AMD EPYC).", "r²SCAN single point with density of states (8 atoms, 144 k-points, 1,152-point k-mesh for the density of states): 30 s on 4 vCPUs (AMD EPYC).", "r²SCAN+SOC single point with density of states (8 atoms, 144 k-points, 1,152-point k-mesh for the density of states): 28 s on 16 vCPUs (AMD EPYC).", "Together these used 22 vCPU-minutes."]}}